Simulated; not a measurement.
{"formula": "Co3S4", "space_group": "Fd-3m", "property": "dielectric response", "method": {"name": "r²SCAN finite displacements for the vibrations and the Born charges, by forces and Berry phases, and HSE06 perturbation theory for the electronic permittivity, at 0 K, in its magnetic order", "program": "dft", "known_error": "In our tests of this method on magnetic insulators in which HSE06 gave a value, most of them with a U, the electronic permittivity was typically 5% from the measured one (12 crystals, whose mean errors reached 10%), and the static one typically 7% (15, many measured at room temperature, whose mean errors reached 21%)."}, "notes": ["Perturbation theory here doesn't take r²SCAN with spin, so the electronic permittivity is HSE06's, on the same structure.", "The indices and the reflectance, at normal incidence, hold well below the gap and above the vibrations, and the polarisability is by Clausius and Mossotti's relation.", "Tensors have x along a and y in the plane of a and b, and a Born tensor is that of the atom at its site's listed position, with a row for each direction of the field. An element's sites are numbered in the structure's order.", "The listed frequencies are harmonic, at Γ and transverse, with each degenerate set given once. Stability away from Γ wasn't calculated.", "The remaining notes are on the crystal's structure and ground state.", "r²SCAN's large moments can open a gap in a chalcogenide or pnictide of Fe, Co or Ni that is really a metal, as FeSe is, though a real gap may also be over twice as wide.", "r²SCAN can choose the wrong magnetic order, or give one to a crystal that really has none."], "caution": "Some of these results are doubtful; see the notes after them.", "values": {"static_permittivity": 12.7, "electronic_permittivity": 11.5, "ionic_permittivity": 1.17, "refractive_index": 3.39, "principal_refractive_indices": [3.389, 3.389, 3.389], "birefringence": 0.0, "reflectance_below_the_gap": 0.296, "electronic_polarisability_Å3_per_formula_unit": 19.6, "static_permittivity_tensor": [[12.7, 0, 0], [0, 12.7, 0], [0, 0, 12.7]], "electronic_permittivity_tensor": [[11.5, 0, 0], [0, 11.5, 0], [0, 0, 11.5]], "born_charges_e": [{"site": "Co1", "mean": 1.73}, {"site": "Co2", "mean": 0.82, "tensor": [[0.82, 0.02, 0.02], [0.02, 0.82, 0.02], [0.02, 0.02, 0.82]]}, {"site": "S", "mean": -0.84, "tensor": [[-0.84, 0.19, 0.19], [0.19, -0.84, 0.19], [0.19, 0.19, -0.84]]}], "infrared_active_frequencies_cm-1": [166, 269, 367, 377], "permittivity_that_each_adds": [0.74, 0.0, 0.21, 0.22], "other_optical_frequencies_cm-1": [156, 168, 260, 269, 285, 322, 338, 339, 345, 370, 373, 392], "highest_polar_longitudinal_frequency_cm-1": 381}, "measured": ["Measured on Co3S4 (cubic thiospinel, Fd-3m): highest zone-centre phonon 389 cm⁻¹ (film, Raman spectroscopy)."], "structure": {"origin_choice": 2, "cell": {"a": 9.446}, "sites": [["Co", "8a", 0.125, 0.125, 0.125], ["Co", "16d", 0.5, 0.5, 0.5], ["S", "32e", 0.2618, 0.2618, 0.2618]], "relaxed_in": "r²SCAN", "starting_structure": "a measured one from the Crystallography Open Database"}, "ground_state": {"method": "r²SCAN", "program": "dft", "energy_above_hull_meV_per_atom": 0, "magnetic_order": "antiferromagnetic"}, "notes_on_the_results": {"notes": ["Of the 1.17 that the ions add to the mean permittivity, 0.74 comes from the vibration at 166 cm⁻¹ (kinetic energy 72% Co and 28% S), 0.22 from that at 377 cm⁻¹ (71% S and 29% Co) and 0.21 from that at 367 cm⁻¹ (53% S and 47% Co). The polar vibrations' mean frequency, weighted by what each adds and taken over inverse squares, is 198 cm⁻¹.", "The lowest optical vibration's kinetic energy is 79% Co and 21% S, and the highest one's 100% S.", "Where the gap without exact exchange is narrow or closed, as it is here, HSE06's electronic permittivity can be far off.", "Whether it has a gap depends on its magnetic state, since it is a metal in at least one other that was tried.", "The structure's symmetry forbids piezoelectricity.", "For comparison, the crystal was relaxed again and calculated wholly in PBEsol, with a U of 3.32 eV on Co. Its volume there is 1.1% smaller. That gives a mean electronic permittivity of 21.78 and a static one of 22.6, with the lowest vibration at 155 cm⁻¹. That relaxation, and any run in PBEsol with phonons or Berry phases, count in this record's times, but not in its values."]}, "run_times": {"this_property": ["r²SCAN finite-difference Γ-point phonons with their ground state (14 atoms, 6×6×6 k-mesh, spin-polarised): 3.4 min on 16 vCPUs (AMD EPYC).", "r²SCAN single point with Berry-phase polarisation (14 atoms, 6×6×6 k-mesh, spin-polarised): 81 s on 4 vCPUs (AMD EPYC).", "r²SCAN single point with Berry-phase polarisation, 4 runs (14 atoms, 6×6×6 k-mesh, spin-polarised): 56 to 97 s each on 16 vCPUs (AMD EPYC), summing to 5.3 min.", "HSE06 single point (14 atoms, 4×4×4 k-mesh, spin-polarised): 80 s on 16 vCPUs (AMD EPYC).", "HSE06 DFPT permittivity and Born charges with their ground state (14 atoms, 4×4×4 k-mesh, 6×6×6 k-mesh for the field's response in a reduced basis, 2×2×2 k-mesh for the exact exchange in that response, spin-polarised): 21 min on 32 vCPUs (AMD EPYC).", "PBEsol+U single point, 5 runs (14 atoms, spin-polarised): from 5 s (3×3×3 k-mesh, light settings) to 22 s (6×6×6 k-mesh) on 4 vCPUs (AMD EPYC), summing to 60 s.", "PBEsol+U search for the lowest filling of the orbitals, 2 runs (14 atoms, 16 k-points, spin-polarised, light settings): 4 to 10 s each on 4 vCPUs (AMD EPYC).", "PBEsol+U relaxation (14 atoms, 5×5×5 k-mesh, spin-polarised, 4 steps): 48 s on 4 vCPUs (AMD EPYC).", "PBEsol+U single point with band energies, 2 runs (14 atoms, 6×6×6 k-mesh, spin-polarised): 25 s (bands at 17 k-points) and 33 s (bands at 30 k-points) on 4 vCPUs (AMD EPYC).", "PBEsol+U DFPT Γ-point phonons, permittivity and Born charges with their ground state (14 atoms, 5×5×5 k-mesh, 10×10×10 k-mesh for the field's response in a reduced basis, spin-polarised): 4.9 min on 16 vCPUs (AMD EPYC).", "Together these used 15 vCPU-hours."]}}